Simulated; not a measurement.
{"material": "Ir(111) on Y₂Si₂O₇(110) (thortveitite structure)", "family": "metal films on oxides and halides", "design": {"metal": "Ir(111)", "substrate": "Y2Si2O7(110)"}, "interface": "Ir(111) on Y₂Si₂O₇(110) (thortveitite structure)", "metal_structure": "fcc", "model": "A clean film on a clean face, at 0 K. It is strained to a common cell with at least six of its atoms to a layer, and never to a smaller one or a multiple of that, even where the two lattices match, so it usually meets the face at many different sites. The work of adhesion is the work to part them, or twice the metal's surface energy if that is less. The contact angle follows from it by the Young–Dupré equation.", "method": "r²SCAN+rVV10 with PAW at 450 eV, in the DFT code. The learned potential PET-MAD searched for the face's reconstruction and the film's placing, and DFT relaxed the lowest that it found, with the ceramic's lower half held and the film's outer layers rigid. There is no dipole correction. Each material's crystal and surface energy, and an insulator's band edges, were calculated once beforehand, and aren't among this design's timed runs.", "check_against_measurements": {"summary": "The work of adhesion was compared with published wetting, mostly read at second hand (Harding 1970, Ogino 1973, Li 1992, Gladkikh 2015, and others). Nearly all is of liquid drops, whose works were divided by 0.78, the median ratio of the liquids' measured tensions to the calculated surface energies. On 46 pairs, changes were 0.73 J/m² off, against 0.84 for predicting none, but changes of substrate alone were no better than predicting none, and Fe, Co and Ni on silica came out about 1 J/m² too low. So the least change is supported only for a change of metal. A single contact angle, fitted to all pairs, does better, at 0.60. Pairs that reacted in the laboratory were left out, though some are allowed here, such as Ti on MgO. The angle was not scored, and the height and the barrier are unchecked. Three pairs that were found later, on Y₂O₃ and BaTiO₃, were missed by 0.4 to 0.6 J/m², and leave those figures nearly as they are. Only 16 of the listed crystals were compared, so the rest are unchecked, as are films of Sb, Bi and compounds.", "properties": {"work of adhesion": {"bar": "missed, with an error in a change of 0.73 J/m² where at most 0.45 was allowed, and 73% of signs right where 80% were needed", "least_change_taken_as_resolved": "0.8 J/m²"}}, "failed": {"a work of adhesion's change between two substrates": "an error in a change of 0.68 J/m², against a bar of 0.45 and 0.60 for predicting no change"}}, "work_of_adhesion_J_per_m2": 1.12, "work_to_part_J_per_m2": 1.12, "work_to_part_before_sides_relax_J_per_m2": 1.42, "work_to_part_by_PET_MAD_J_per_m2": 0.76, "given_back_as_sides_relax_J_per_m2": {"film": 0.08, "ceramic": 0.23}, "contact_angle_degrees": 128, "metal_surface_energy_J_per_m2": 2.91, "ceramic_surface_energy_mean_of_both_faces_J_per_m2": 1.31, "first_layer_above_highest_ceramic_atom_angstrom": 2.2, "first_layer_to_nearest_ceramic_atom": {"Ir–O": {"least_angstrom": 2.14, "mean_angstrom": 2.85, "film_atoms": 13, "film_atoms_near_the_least": 5, "near_means_within_angstrom": 0.35}, "Ir–Y": {"least_angstrom": 2.82, "mean_angstrom": 3.39, "film_atoms": 13, "film_atoms_near_the_least": 4, "near_means_within_angstrom": 0.35}, "Ir–Si": {"least_angstrom": 3.32, "mean_angstrom": 3.84, "film_atoms": 13, "film_atoms_near_the_least": 5, "near_means_within_angstrom": 0.35}}, "in_the_top_angstrom_of_a_cell_of_the_bare_face": "2 O, 1 Y and 1 Si", "area_angstrom2": 79.3, "film_principal_strains": [0.0055, -0.047], "angle_as_laid_between_film_shortest_in_plane_bond_and_face_shortest_repeat_degrees": 28.5, "k_mesh": [5, 2, 1], "electron_barrier_with_HSE06_edges_eV": 3.03, "ceramic_HSE06_gap_on_its_mesh_eV": 6.62, "barrier_range_over_the_middle_atoms_eV": 0.7, "barrier_definition": "The bulk's HSE06 conduction edge, lined up on the electrostatic potential at the slab's middle atoms, less the slab's r²SCAN+rVV10 Fermi level. The range is the span of those atoms' line-ups. That span is between single sites of a thin, relaxed slab, and isn't the mean's error. In 173 test designs the innermost atoms alone moved the mean by at most about 0.25 eV.", "bulk_HSE06_and_r2SCAN_edges_seconds_on_16_CPUs": 20, "crystals": ["Y₂Si₂O₇ is indexed in C2/m, with a = 6.875 Å, b = 8.963 Å, c = 4.717 Å, β = 101.7°, as DFT relaxed it. It started from the Crystallography Open Database's entry 2013549, which PET-MAD relaxed first."], "structure_relaxed_by_PET_MAD": {"cell_angstrom": [[4.717, 0.0, 0.0], [-2.098, 16.814, 0.0], [0.0, 0.0, 29.593]], "elements": ["O", "O", "O", "O", "O", "O", "Y", "Y", "Y", "Si", "Si", "Si", "O", "O", "O", "O", "O", "O", "O", "O", "O", "Si", "Si", "Si", "Y", "Y", "Y", "O", "O", "O", "O", "O", "O", "O", "O", "O", "O", "O", "O", "Y", "Y", "Y", "Si", "Si", "Si", "O", "O", "O", "O", "O", "O", "O", "O", "O", "Si", "Si", "Si", "Y", "Y", "Y", "O", "O", "O", "O", "O", "O", "Ir", "Ir", "Ir", "Ir", "Ir", "Ir", "Ir", "Ir", "Ir", "Ir", "Ir", "Ir", "Ir", "Ir", "Ir", "Ir", "Ir", "Ir", "Ir", "Ir", "Ir", "Ir", "Ir", "Ir", "Ir", "Ir", "Ir", "Ir", "Ir", "Ir", "Ir", "Ir", "Ir", "Ir", "Ir", "Ir", "Ir", "Ir", "Ir", "Ir", "Ir", "Ir", "Ir", "Ir", "Ir", "Ir", "Ir", "Ir", "Ir", "Ir", "Ir", "Ir"], "positions_angstrom": [[1.794, 3.027, 5.726], [1.095, 8.632, 5.726], [0.396, 14.237, 5.726], [0.268, 0.73, 5.5], [-0.432, 6.335, 5.5], [-1.131, 11.94, 5.5], [2.766, 4.925, 6.073], [2.067, 10.529, 6.073], [1.368, 16.134, 6.073], [1.117, 1.747, 6.428], [0.417, 7.352, 6.428], [-0.282, 12.956, 6.428], [2.238, 0.748, 7.148], [1.538, 6.352, 7.148], [0.839, 11.957, 7.148], [0.198, 2.3, 7.691], [-0.501, 7.905, 7.691], [-1.2, 13.51, 7.691], [3.421, 4.511, 8.093], [2.722, 10.116, 8.093], [2.022, 15.721, 8.093], [4.29, 3.315, 8.805], [3.591, 8.92, 8.805], [2.891, 14.525, 8.805], [2.632, 0.303, 9.303], [1.932, 5.908, 9.303], [1.233, 11.512, 9.303], [0.745, 4.018, 9.692], [0.046, 9.622, 9.692], [-0.653, 15.227, 9.692], [3.341, 2.366, 9.723], [2.642, 7.97, 9.723], [1.942, 13.575, 9.723], [1.212, 1.039, 10.944], [0.501, 6.629, 10.88], [-0.178, 12.207, 10.835], [3.076, 5.026, 11.088], [2.344, 10.643, 11.091], [1.683, 16.191, 11.018], [1.913, 3.133, 11.403], [1.175, 8.719, 11.368], [0.464, 14.296, 11.374], [0.268, 0.067, 11.856], [-0.418, 5.74, 11.887], [-1.108, 11.327, 11.843], [0.471, 4.612, 12.681], [-0.284, 10.151, 12.617], [-0.94, 15.758, 12.635], [4.288, 1.077, 12.94], [3.675, 6.867, 12.915], [3.102, 12.567, 12.81], [2.544, 2.875, 13.604], [1.455, 8.09, 13.508], [1.058, 14.054, 13.532], [3.534, 1.725, 14.227], [2.744, 7.339, 14.171], [2.128, 12.937, 14.078], [1.194, 4.202, 14.758], [0.499, 9.723, 14.683], [-0.24, 15.383, 14.715], [4.679, 2.397, 15.156], [3.358, 8.52, 15.112], [3.041, 13.756, 15.151], [2.719, 0.588, 15.045], [2.456, 6.001, 15.043], [1.462, 11.603, 14.613], [5.198, 12.443, 17.486], [2.851, 11.164, 17.507], [5.256, 15.022, 17.535], [2.843, 13.733, 17.269], [0.525, 17.613, 17.281], [2.903, 16.318, 17.499], [0.586, 20.213, 17.486], [2.884, 18.917, 17.299], [0.597, 22.795, 17.299], [2.934, 21.508, 17.54], [0.679, 25.399, 17.294], [2.99, 24.088, 17.479], [3.05, 26.674, 17.559], [2.028, 12.461, 19.672], [4.359, 11.158, 19.714], [2.072, 15.032, 19.689], [4.388, 13.74, 19.676], [2.074, 17.634, 19.641], [4.438, 16.337, 19.683], [2.134, 20.203, 19.704], [4.445, 18.897, 19.586], [2.143, 22.799, 19.685], [4.508, 21.508, 19.68], [2.221, 25.377, 19.708], [-0.146, 24.092, 19.616], [-0.105, 26.661, 19.672], [3.561, 12.458, 21.88], [1.182, 11.165, 21.88], [3.601, 15.045, 21.88], [1.223, 13.752, 21.88], [3.641, 17.632, 21.88], [1.263, 16.338, 21.88], [3.681, 20.218, 21.88], [1.303, 18.925, 21.88], [3.721, 22.805, 21.88], [1.343, 21.512, 21.88], [3.761, 25.392, 21.88], [1.383, 24.098, 21.88], [1.423, 26.685, 21.88], [5.133, 12.458, 24.093], [2.755, 11.165, 24.093], [5.173, 15.045, 24.093], [2.795, 13.752, 24.093], [0.496, 17.632, 24.093], [2.835, 16.338, 24.093], [0.536, 20.218, 24.093], [2.875, 18.925, 24.093], [0.577, 22.805, 24.093], [2.915, 21.512, 24.093], [0.617, 25.392, 24.093], [2.955, 24.098, 24.093], [2.995, 26.685, 24.093]]}, "structure_relaxed_by_DFT": {"cell_angstrom": [[4.717, 0.0, 0.0], [-2.098, 16.814, 0.0], [0.0, 0.0, 29.593]], "elements": ["O", "O", "O", "O", "O", "O", "Y", "Y", "Y", "Si", "Si", "Si", "O", "O", "O", "O", "O", "O", "O", "O", "O", "Si", "Si", "Si", "Y", "Y", "Y", "O", "O", "O", "O", "O", "O", "O", "O", "O", "O", "O", "O", "Y", "Y", "Y", "Si", "Si", "Si", "O", "O", "O", "O", "O", "O", "O", "O", "O", "Si", "Si", "Si", "Y", "Y", "Y", "O", "O", "O", "O", "O", "O", "Ir", "Ir", "Ir", "Ir", "Ir", "Ir", "Ir", "Ir", "Ir", "Ir", "Ir", "Ir", "Ir", "Ir", "Ir", "Ir", "Ir", "Ir", "Ir", "Ir", "Ir", "Ir", "Ir", "Ir", "Ir", "Ir", "Ir", "Ir", "Ir", "Ir", "Ir", "Ir", "Ir", "Ir", "Ir", "Ir", "Ir", "Ir", "Ir", "Ir", "Ir", "Ir", "Ir", "Ir", "Ir", "Ir", "Ir", "Ir", "Ir", "Ir", "Ir", "Ir"], "positions_angstrom": [[1.794, 3.027, 5.726], [1.095, 8.632, 5.726], [0.396, 14.237, 5.726], [0.268, 0.73, 5.5], [-0.432, 6.335, 5.5], [-1.131, 11.94, 5.5], [2.766, 4.925, 6.073], [2.067, 10.529, 6.073], [1.368, 16.134, 6.073], [1.117, 1.747, 6.428], [0.417, 7.352, 6.428], [-0.282, 12.956, 6.428], [2.238, 0.748, 7.148], [1.538, 6.352, 7.148], [0.839, 11.957, 7.148], [0.198, 2.3, 7.691], [-0.501, 7.905, 7.691], [-1.2, 13.51, 7.691], [3.421, 4.511, 8.093], [2.722, 10.116, 8.093], [2.022, 15.721, 8.093], [4.29, 3.315, 8.805], [3.591, 8.92, 8.805], [2.891, 14.525, 8.805], [2.632, 0.303, 9.303], [1.932, 5.908, 9.303], [1.233, 11.512, 9.303], [0.745, 4.018, 9.692], [0.046, 9.622, 9.692], [-0.653, 15.227, 9.692], [3.341, 2.366, 9.723], [2.642, 7.97, 9.723], [1.942, 13.575, 9.723], [1.206, 1.046, 10.918], [0.492, 6.633, 10.852], [-0.188, 12.218, 10.829], [3.067, 5.032, 11.078], [2.335, 10.644, 11.079], [1.678, 16.194, 10.996], [1.921, 3.129, 11.396], [1.177, 8.711, 11.355], [0.477, 14.299, 11.371], [0.264, 0.071, 11.826], [-0.423, 5.747, 11.865], [-1.121, 11.334, 11.83], [0.47, 4.617, 12.646], [-0.292, 10.151, 12.586], [-0.944, 15.753, 12.588], [4.285, 1.074, 12.912], [3.672, 6.89, 12.882], [3.074, 12.551, 12.817], [2.587, 2.893, 13.589], [1.432, 8.067, 13.489], [1.062, 14.091, 13.532], [3.561, 1.73, 14.213], [2.736, 7.34, 14.145], [2.11, 12.957, 14.086], [1.198, 4.209, 14.713], [0.483, 9.73, 14.637], [-0.285, 15.42, 14.678], [4.751, 2.352, 15.122], [3.336, 8.539, 15.071], [3.063, 13.736, 15.154], [2.722, 0.611, 15.032], [2.478, 6.001, 15.019], [1.395, 11.653, 14.639], [5.212, 12.418, 17.389], [2.857, 11.14, 17.415], [5.271, 15.002, 17.413], [2.87, 13.721, 17.29], [0.551, 17.598, 17.263], [2.898, 16.309, 17.39], [0.588, 20.206, 17.387], [2.898, 18.914, 17.275], [0.63, 22.788, 17.277], [2.952, 21.509, 17.419], [0.712, 25.384, 17.282], [3.017, 24.077, 17.403], [3.074, 26.666, 17.452], [2.046, 12.45, 19.572], [4.371, 11.152, 19.606], [2.088, 15.03, 19.586], [4.412, 13.735, 19.57], [2.108, 17.621, 19.542], [4.45, 16.326, 19.566], [2.143, 20.198, 19.595], [4.476, 18.902, 19.508], [2.163, 22.792, 19.579], [4.523, 21.493, 19.575], [2.23, 25.369, 19.603], [-0.143, 24.087, 19.542], [-0.088, 26.664, 19.584], [3.574, 12.45, 21.787], [1.196, 11.157, 21.787], [3.615, 15.037, 21.787], [1.236, 13.744, 21.787], [3.655, 17.624, 21.787], [1.276, 16.33, 21.787], [3.695, 20.211, 21.787], [1.316, 18.917, 21.787], [3.735, 22.797, 21.787], [1.356, 21.504, 21.787], [3.775, 25.384, 21.787], [1.396, 24.091, 21.787], [1.436, 26.678, 21.787], [5.147, 12.45, 24.0], [2.768, 11.157, 24.0], [5.187, 15.037, 24.0], [2.808, 13.744, 24.0], [0.51, 17.624, 24.0], [2.848, 16.33, 24.0], [0.55, 20.211, 24.0], [2.888, 18.917, 24.0], [0.59, 22.797, 24.0], [2.928, 21.504, 24.0], [0.63, 25.384, 24.0], [2.969, 24.091, 24.0], [3.009, 26.678, 24.0]]}, "run_times": ["search of a film's placings with PET-MAD (118 atoms): 126 s on 16 vCPUs (AMD EPYC).", "r²SCAN+rVV10 relaxation of a slab, 5 runs (52 to 118 atoms): 44 to 351 s each on 16 vCPUs (AMD EPYC, Intel Xeon).", "r²SCAN+rVV10 levels of a slab (118 atoms): 83 s on 16 vCPUs (AMD EPYC)."]}